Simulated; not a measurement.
{"formula": "FePS", "space_group": "P2/m", "property": "electric field gradients and quadrupole couplings", "method": {"name": "r²SCAN", "program": "dft", "known_error": "In our tests on 74 crystals, none a known magnet or with a U, 83 quadrupole couplings lay typically 10% from the measured ones, but small ones can be far off, and in four salts with nearly degenerate d orbitals Fe's Mössbauer splittings were mostly 1.6 to 3 times too large."}, "notes": ["The gradients are for atoms at rest. Vzz is the tensor's principal value of largest size. A coupling is the size of eQVzz/h, for the isotope's tabulated quadrupole moment Q (Stone, IAEA, INDC(NDS)-0833, 2021). A site's number counts its element's sites in the structure's order.", "The gradients are those of the magnetic state, whose order, uneven filling of the orbitals or slight distortion can give a site a gradient or an asymmetry that the structure's symmetry forbids. Where it makes a site's atoms differ, the largest is given. An NQR line leaves out the hyperfine field of that order, which would split it.", "The remaining notes are on the crystal's structure and ground state.", "r²SCAN can give a metal moments that are too large, or that the real one lacks, and can choose the wrong order."], "caution": "Some of these results are doubtful; see the notes after them.", "values": {"sites": {"Fe1": {"Vzz_1e21_V_per_m2": -12.7, "asymmetry": 0.32}, "Fe2": {"Vzz_1e21_V_per_m2": 3.97, "asymmetry": 0.63}, "P": {"Vzz_1e21_V_per_m2": -5.73, "asymmetry": 0.47}, "S": {"Vzz_1e21_V_per_m2": 13.0, "asymmetry": 0.17, "Vzz_axis": "towards a neighbouring S", "isotope": "33S", "quadrupole_coupling_size_MHz": 21.8, "highest_NQR_line_MHz": 11.0}}}, "structure": {"cell": {"a": 4.682, "b": 3.104, "c": 5.534, "beta": 91.26}, "sites": [["Fe", "1a", 0, 0, 0], ["Fe", "1h", 0.5, 0.5, 0.5], ["P", "2m", 0.1813, 0, 0.6271], ["S", "2n", 0.3064, 0.5, 0.1328]], "relaxed_in": "r²SCAN", "starting_structure": "a calculated one from the Open Quantum Materials Database"}, "ground_state": {"method": "r²SCAN", "program": "dft", "energy_above_hull_meV_per_atom": 86, "magnetic_order": "ferrimagnetic", "kind_of_order_is_decided_in_this_method": false}, "notes_on_the_results": {"notes": ["By Löwdin's projections, S's p orbital along the axis of Vzz holds 1.25 electrons, and the two across it 1.53 each on average. These counts move charge from anions to cations, so they compare only between sites with like neighbours, and to about 0.03 electron. In our tests such counts followed large changes of a gradient, but not always those of about 10%.", "At Fe1, Fe2 and P, a coarser mesh of k-points may change the gradient by up to a quarter, or by 0.04 × 10²¹ V/m² where it is small.", "The remaining notes are on the crystal's structure and ground state.", "The crystal lies 86 meV per atom above another structure of this formula, one from our own calculations in space group P2_1/c.", "Another structure of this formula, one from the Materials Project in space group P2_1/c, lies 49 meV per atom below the crystal."]}, "run_times": {"this_property": ["r²SCAN single point with electric field gradients, 2 runs (6 atoms, spin-polarised): 60 s (2,240 k-points) and 2.5 min (4,862 k-points) on 16 vCPUs (Intel Xeon).", "r²SCAN single point (6 atoms, 1,152 k-points, spin-polarised): 42 s on 16 vCPUs (Intel Xeon).", "Together these used 68 vCPU-minutes."]}}